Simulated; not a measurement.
{"formula": "C14H12CdN6O2S2", "space_group": "P2_1/c", "property": "band gap", "method": {"name": "HSE06, without phonons or spin–orbit coupling, but for the values that name the coupling", "program": "dft", "known_error": "In our tests on 150 semiconductors to which it gave 1 to 4 eV, HSE06 missed the measured gap by 0.3 eV on average, and was up to about 1 eV too narrow in ionic ones."}, "notes": ["HSE06's band edges were sought on its k-mesh, at points where the ground state's bands lie at or near their edges, and where its own levels pointed to a narrower gap. So a place that symmetry doesn't fix is usually taken from those bands, and is only rough.", "Coordinates of k are in the reciprocal axes of the conventional cell."], "values": {"band_gap_eV": 3.41, "gap_type": "indirect", "valence_top_at": "zone-boundary point k = (0.5, 0, −0.5)", "conduction_bottom_at": "zone-boundary point k = (0.5, 0, 0)", "least_direct_gap_eV": 3.51, "least_direct_gap_at": "near k = (0.41, 0.47, 0.11)", "band_gap_with_spin_orbit_eV": 3.4}, "structure": {"cell": {"a": 11.541, "b": 9.365, "c": 8.068, "beta": 110.66}, "sites": [["Cd", "2a", 0, 0, 0], ["C", "4e", 0.0751, 0.1659, 0.4021], ["C", "4e", 0.2159, 0.0382, 0.8388], ["C", "4e", 0.2272, 0.6822, 0.4701], ["C", "4e", 0.322, 0.0128, 0.8005], ["C", "4e", 0.3331, 0.7164, 0.4356], ["C", "4e", 0.3834, 0.6165, 0.3523], ["C", "4e", 0.5001, 0.6559, 0.3216], ["O", "4e", 0.4522, 0.2258, 0.6297], ["N", "4e", 0.0214, 0.2425, 0.9436], ["N", "4e", 0.1706, 0.5558, 0.4246], ["N", "4e", 0.4517, 0.0607, 0.2595], ["H", "4e", 0.1654, 0.1372, 0.7993], ["H", "4e", 0.1845, 0.7431, 0.0338], ["H", "4e", 0.3537, 0.095, 0.7322], ["H", "4e", 0.3772, 0.6808, 0.9735], ["H", "4e", 0.3755, 0.09, 0.2859], ["H", "4e", 0.4875, -0.0383, 0.2976], ["S", "4e", 0.151, 0.0382, 0.3467]], "relaxed_in": "r²SCAN+rVV10", "starting_structure": "a measured one from the Crystallography Open Database"}, "ground_state": {"method": "r²SCAN+rVV10", "program": "dft", "energy_above_hull_meV_per_atom": 202, "band_gap_eV": 2.58, "magnetic_order": "none"}, "notes_on_the_results": {"notes": ["The gap with spin–orbit coupling is HSE06's, less the 0.01 eV that the coupling takes from the gap in r²SCAN on this structure.", "The remaining notes are on the crystal's structure and ground state.", "Its volume ends 7% smaller than in the measured structure from which it began. The calculation leaves out thermal and zero-point expansion."]}, "run_times": {"this_property": ["HSE06 single point with band energies (74 atoms, 12 k-points, bands at 8 k-points): 48 s on 32 vCPUs (AMD EPYC).", "r²SCAN single point, 2 runs (74 atoms): 13 s (18 k-points) and 17 s (48 k-points) on 16 vCPUs (AMD EPYC).", "r²SCAN single point with band energies, 3 runs (74 atoms, 18 k-points): from 23 s (bands at 35 k-points) to 38 s (bands at 63 k-points) on 16 vCPUs (AMD EPYC), summing to 91 s.", "r²SCAN+SOC single point with band energies (74 atoms, 18 k-points, with a search for the band edges over many further k-points): 49 s on 16 vCPUs (AMD EPYC).", "Together these used 71 vCPU-minutes.", "Of these, the runs added for a study of the band edges with spin–orbit coupling (methods run: r²SCAN, r²SCAN+SOC) used 45 vCPU-minutes.", "A calculation may also rest on runs that weren't added for it."]}}